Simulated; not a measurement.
{"formula": "Bi3O4At", "space_group": "P4/mmm", "property": "spin–orbit splittings at the band edges", "method": {"name": "r²SCAN with spin–orbit coupling", "program": "dft", "known_error": "In our tests on 11 semiconductors with no atom heavier than tellurium, r²SCAN's split-off energies were typically 5% under the measured ones (in Carrier and Wei, arXiv:cond-mat/0403409), while its gaps are usually too narrow, and its spin splittings have had only one test against measurement (Sakano et al., arXiv:1205.3005)."}, "notes": ["The bands, and so the gap, were made self-consistent with spin–orbit coupling, with no atom moved.", "The crystal has an inversion, which with time reversal keeps every level twofold, so no band's spins are split.", "The remaining notes are on the crystal's structure and ground state.", "Nearly all the compounds of At from which the hull is built are copies of like elements' compounds, so a missing competing phase is likelier than usual.", "Spin–orbit coupling, left out unless a result names it, is strong in At. In our r²SCAN tests it raised four astatides' formation energies by 0.2 eV per At atom, lowered KAtF₄'s by as much, and narrowed the astatides' gaps by up to 0.9 eV.", "The ground state's two gaps alone don't show whether spin–orbit coupling has inverted the bands.", "With spin–orbit coupling a gap in r²SCAN is usually too narrow, unless the bands are inverted, so it needn't be nearer the real one than the gap without."], "caution": "Some of these results are doubtful; see the notes after them.", "values": {"r²SCAN_gap_without_the_coupling_eV": 0.93, "r²SCAN_gap_with_the_coupling_eV": 0.39, "valence_top_at": "Z", "conduction_bottom_at": "Γ", "valence_spin_splitting_meV": 0, "valence_spin_splitting_coefficient_α_eV_Å": 0, "conduction_spin_splitting_meV": 0, "conduction_spin_splitting_coefficient_α_eV_Å": 0}, "structure": {"cell": {"a": 3.994, "c": 9.909}, "sites": [["Bi", "1a", 0, 0, 0], ["Bi", "2h", 0.5, 0.5, 0.2546], ["O", "4i", 0, 0.5, 0.1484], ["At", "1b", 0, 0, 0.5]], "relaxed_in": "r²SCAN", "starting_structure": "a guess, made by putting other elements into another crystal's structure, with its cell estimated from like compounds, by learned potentials and a fit to DFT's volumes"}, "ground_state": {"method": "r²SCAN", "program": "dft", "energy_above_hull_meV_per_atom": 26, "magnetic_order": "none"}, "notes_on_the_results": {"notes": ["In so narrow a gap the coupling may have inverted the bands, which this calculation doesn't check.", "Without the coupling, neither edge is a threefold level that lies clear of the other bands, so no split-off energy is given.", "The remaining notes are on the crystal's structure and ground state.", "Another structure of this formula, one built by analogy with a form of Bi₃O₄I, in space group Pnna, lies 7 meV per atom below the crystal.", "At its size, the gap in r²SCAN is typically 20 to 40% too narrow, by our tests, and can be under half the real one."]}, "run_times": {"this_property": ["r²SCAN+SOC single point with band energies (8 atoms, 100 k-points, with a search for the band edges over many further k-points): 30 s on 16 vCPUs (AMD EPYC)."]}}